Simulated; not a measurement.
{"formula": "MnRuRh4", "space_group": "P4/mmm", "property": "Mössbauer parameters", "of": {"nucleus": "99Ru"}, "method": {"name": "r²SCAN", "program": "dft", "known_error": "In our tests its isomer shifts missed 11 measured ones by 0.06 mm/s on average, of a range of 1.9."}, "notes": ["The parameters are for atoms at rest. Velocities are for the γ ray of 89.4 keV. The coupling is eQVzz, for the excited level's tabulated quadrupole moment Q of +231 mb (Stone, IAEA, INDC(NDS)-0833, 2021).", "The hyperfine field rests on the calculated magnetic order, leaves out its orbital and dipolar parts, which can be as large, and isn't given as a value. In our tests on two oxides, with parallel spins, it was 0.9 and 2.9 times the measured one.", "The isomer shift is against Ru metal, from the density at the nucleus by a straight line that is fitted to the measured shifts of 11 sites. Four of those are complex ions, which we calculated in salts of our own choice. We haven't compared this nucleus's calculated couplings with measured ones.", "The gradients are those of the magnetic state, whose order, uneven filling of the orbitals or slight distortion can give a site a gradient or an asymmetry that the structure's symmetry forbids.", "A range runs over a site's atoms, which the magnetic state makes differ.", "The remaining notes are on the crystal's structure and ground state.", "r²SCAN can give a metal moments that are too large, or that the real one lacks, and can choose the wrong order."], "values": {"sites": {"Ru": {"isomer_shift_mm_per_s": -0.03, "quadrupole_coupling_mm_per_s": -0.09, "Vzz_1e21_V_per_m2": {"from": -1.21, "to": -1.09}, "asymmetry": 0, "Vzz_axis": "along c", "contact_hyperfine_field_T": null}}}, "structure": {"cell": {"a": 2.694, "c": 11.24}, "sites": [["Mn", "1a", 0, 0, 0], ["Ru", "1d", 0.5, 0.5, 0.5], ["Rh", "2g", 0, 0, 0.3346], ["Rh", "2h", 0.5, 0.5, 0.1614]], "relaxed_in": "r²SCAN", "starting_structure": "a calculated one from the Alexandria database"}, "ground_state": {"method": "r²SCAN", "program": "dft", "energy_above_hull_meV_per_atom": 33, "magnetic_order": "antiferromagnetic"}, "notes_on_the_results": {"notes": ["At Ru the calculation gives a contact hyperfine field of zero.", "By Löwdin's projections, Ru's d orbitals hold 7.15 electrons, and dxy + dx²−y² − (dxz + dyz)/2 − dz² is −0.01, with z along the axis of Vzz. These counts move charge from anions to cations, so they compare only between sites with like neighbours, and to about 0.03 electron. A positive imbalance makes Vzz more positive, but uneven p orbitals, which aren't counted, often outweigh it."]}, "run_times": {"this_property": ["r²SCAN single point with electric field gradients, 2 runs (24 atoms, spin-polarised): 50 s (324 k-points) and 57 s (576 k-points) on 16 vCPUs (AMD EPYC).", "r²SCAN single point (24 atoms, 324 k-points, spin-polarised): 2.8 min on 16 vCPUs (Intel Xeon).", "Together these used 74 vCPU-minutes."]}}